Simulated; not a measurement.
{"material": "amorphous Si₇₄Al₂₆ oxynitride with 37% N", "nominal_atomic_percent": {"Al": 10.09, "N": 22.65, "O": 38.56, "Si": 28.7}, "how_its_cells_were_made": "The learned potential PET-MAD-S 1.6 cooled 6 melts of about 99 atoms (starting temperature 3900 to 4100 K) at 85 to 91 K/ps, with its pressure corrected to DFT's, to 45% of their starting temperature, and then to 300 K in a few ps. VASP, in r²SCAN+rVV10 without spin, then relaxed each glass's atoms and volume at 0 K. Springs kept the hot anions from pairing. So fast a quench leaves more disorder than a real glass has, and the composition may really crystallise or unmix.", "cell": "Number 5 of 6. One cell's values scatter about the glass's.", "atoms_in_the_cell": {"Al": 10, "N": 22, "O": 38, "Si": 28}, "structure": {"method": "A learned potential's quench, last relaxed in r²SCAN+rVV10 by our DFT code.", "cubic_cell_side_angstrom": 10.616, "positions_angstrom": {"Al": [[5.31, 8.74, 5.78], [6.8, 1.13, 5.41], [4.52, 2.93, 6.75], [9.71, 3.66, 2.14], [3.31, 0.0, 7.17], [3.1, 5.38, 4.71], [2.3, 8.0, 6.97], [7.92, 10.36, 10.6], [8.27, 4.84, 10.0], [6.67, 4.54, 1.49]], "N": [[8.16, 1.64, 6.56], [0.82, 10.44, 10.18], [9.47, 6.2, 10.29], [8.14, 6.21, 4.55], [8.35, 3.49, 0.84], [2.83, 0.65, 5.41], [9.9, 10.25, 7.65], [10.6, 5.29, 2.07], [5.18, 8.79, 1.83], [7.07, 0.08, 1.57], [5.59, 7.46, 4.43], [8.39, 3.38, 8.81], [9.69, 10.26, 2.45], [1.49, 10.04, 2.23], [4.23, 6.77, 0.03], [10.31, 7.66, 3.53], [3.9, 5.06, 8.84], [6.44, 4.83, 10.34], [0.92, 1.96, 3.64], [0.65, 7.96, 1.05], [10.52, 0.12, 5.31], [5.17, 2.24, 5.0]], "O": [[9.14, 1.12, 10.21], [3.73, 4.21, 3.62], [0.75, 8.19, 6.21], [3.63, 4.33, 6.22], [7.69, 8.54, 3.15], [3.76, 8.93, 6.57], [6.05, 4.65, 4.69], [2.97, 2.18, 7.58], [4.67, 0.53, 8.2], [6.13, 3.18, 7.35], [6.53, 8.77, 7.0], [6.06, 7.0, 8.94], [7.69, 0.49, 4.13], [8.83, 8.69, 5.53], [8.48, 7.22, 8.02], [1.54, 4.42, 7.67], [2.86, 6.45, 6.16], [0.26, 1.95, 1.24], [6.86, 1.07, 9.72], [0.12, 8.16, 8.96], [10.58, 5.25, 4.82], [8.86, 3.65, 3.67], [0.52, 2.09, 6.62], [6.41, 6.19, 6.65], [5.92, 3.31, 2.45], [2.07, 6.29, 3.66], [0.75, 2.36, 9.2], [8.49, 8.84, 10.15], [3.08, 9.08, 0.04], [6.48, 6.24, 2.17], [1.97, 9.73, 7.93], [1.61, 5.67, 10.58], [4.67, 0.7, 0.46], [4.49, 0.54, 2.99], [5.55, 9.32, 9.89], [8.51, 4.25, 6.29], [2.36, 6.91, 8.4], [5.43, 10.46, 5.33]], "Si": [[5.32, 0.31, 9.63], [0.51, 6.08, 3.5], [1.5, 2.82, 7.82], [5.37, 10.57, 1.77], [1.24, 1.15, 5.03], [8.02, 2.41, 10.12], [9.26, 7.63, 9.4], [2.94, 5.33, 7.42], [5.19, 3.58, 3.84], [0.15, 8.87, 2.43], [0.25, 6.27, 0.68], [2.89, 6.17, 9.78], [0.51, 9.7, 8.67], [7.75, 3.17, 7.26], [6.92, 7.37, 7.65], [4.55, 8.4, 0.28], [9.73, 1.0, 6.59], [4.28, 0.81, 4.57], [0.19, 1.36, 10.33], [0.48, 0.82, 2.53], [5.29, 5.77, 9.64], [10.22, 9.28, 6.14], [9.02, 4.74, 4.84], [8.79, 7.72, 4.24], [6.08, 7.67, 2.79], [8.05, 10.27, 2.86], [1.63, 9.36, 0.66], [6.5, 6.13, 5.04]]}}, "density": {"method": "The volume that VASP's r²SCAN+rVV10 gave after the learned potential's quench.", "known_error": "It was 4% from the measured density (root mean square) in 45 oxide glasses and dense films.", "g_per_cm3": 2.74}, "thermal_conductivity": {"method": "Calculated by the harmonic theory of Allen and Feldman, in r²SCAN+rVV10 without spin, by our plane-wave PAW DFT code. That relaxed the cell's atoms again at its volume, to 0.003 eV/Å, and found its force constants by perturbation theory, at 500 eV and Γ. They were interpolated to 4×4×4 wavevectors, with the long-ranged forces of the Born charges. A mode's diffusivity sums its couplings to the others by the heat flux, and we gave that sum's delta function a Gaussian's standard deviation of 1.6 meV, which is four spacings of the lower half of the modes. The modes have Bose–Einstein statistics, and the structure is frozen at every temperature. Anharmonicity, the long free paths of sound waves, any electrons' heat and a film's interfaces are left out.", "known_error": "It usually reads low, and it failed its check on films. For about 55 bulk oxide glasses at room temperature, it gave a median 0.8 of the measured value, and 0.65 to 1.1 for eight in ten. About a quarter of those were measured as diffusivities, which we multiplied by our own heat capacities. For 19 oxide and nitride films the median was 0.8 too, but that range was 0.5 to 1.6, and it predicted the changes between one laboratory's films no better than assuming none. In–Zn and In–Ga–Zn oxides read 0.45 to 0.75, and no oxide of Hf or Zr could be checked. Other temperatures are nearly unchecked, and the cold values can be much lower still, as Si₃N₄'s was at 100 K.", "at_300_k_w_per_m_k": 1.08, "along_x_y_and_z_at_300_k_w_per_m_k": [1.11, 0.949, 1.18], "by_temperature_w_per_m_k": {"100 K": 0.451, "150 K": 0.686, "200 K": 0.859, "250 K": 0.986, "300 K": 1.08, "400 K": 1.21, "500 K": 1.29, "600 K": 1.34}}, "dielectric_response": {"method": "Perturbation theory in r²SCAN+rVV10 by our DFT code, on a shifted 2×2×2 mesh, with the ions' part from the harmonic modes at Γ. One soft mode can dominate that part in a cell.", "known_error": "These weren't themselves checked against measurements. In 356 oxide cells both constants were a median 2% above those of a method in VASP, whose static constant erred by about 25% against measured oxides. That one was 1.6 to 1.8 times too high for five of nine films with much La or Zr, and only 0.4 to 0.6 of the four highest measured constants, those of Nb₂O₅, SrTa₂O₆, LaLuO₃ and a bismuth borate.", "electronic_dielectric_constant": 2.96, "static_dielectric_constant": 6.65, "mean_born_charges_e": {"Al": 2.8, "N": -2.13, "O": -1.83, "Si": 3.16}}, "run_times": ["r²SCAN+rVV10 relaxation, perturbation theory with a field and Allen–Feldman sums in our DFT code (98 atoms): 362 s on 16 vCPUs (AMD EPYC)."]}